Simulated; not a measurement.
{"material": "amorphous AlPO₄ on monolayer MoS₂", "family": "amorphous insulators on monolayer channels", "design": {"channel": "MoS2", "host": "P", "guest": "Al", "share": 0.5, "nitrogen": 0}, "what": "one periodic stack of amorphous AlPO₄ and monolayer MoS₂, with two interfaces", "formula": "Al21Mo12H8O88P21S24", "method": "A stack is periodic, with one perfect trigonal prismatic sheet of 12 formula units between the two faces of a film of the insulator. The film was melted and quenched alone by the learned potential PET-MAD, with every mass set to 25 u, and four hydrogens on each face, which extra anions balance (two H₂O in an oxide). Restraints kept it within 21 Å, the anions apart, and each hydrogen on an anion near its face. That potential, with D3's dispersion, laid the sheet on the film and set the stack's height. Then r²SCAN+rVV10 relaxed its atoms for up to about eight steps at Γ, and r²SCAN at one other k-point lined up the sheet and the film's middle by the potentials at their atoms. The insulator's edges are medians over 6 cells of the glass alone, which PET-MAD quenched and r²SCAN relaxed. They are from PBE0 with 1/ε∞ of exact exchange, in one snapshot of PET-MAD's zero-point and 300 K vibrations. The sheet is cut from the 2H crystal, as r²SCAN+rVV10 relaxes that. Its edges are the free sheet's in HSE06, each moved as spin–orbit coupling moves r²SCAN's. The code is our DFT code, but for the crystal, the spin–orbit shifts and the glass's ε∞, which are VASP's.", "check_against_measurements": {"summary": "This method failed its check, against 20 barriers for holes by photoemission on MoS₂ and WS₂ of one or more layers. A change of insulator was 1.31 eV off (root mean square), where 0.5 was allowed and predicting no change gives 1.28. The values were 1.0 eV off, and the worst, one each of TiO₂ and ZnO, 2.5 eV. Three changes of channel on silica were 0.95 eV off, against 0.57. Six conduction edges by internal photoemission were from 0.4 eV too low to 1.4 eV too high. These figures are from before hydrogen was tethered to the anions in the melt. The channel's gap, which the barrier for electrons subtracts, is unchecked, as are the density, the permittivity and the bonds.", "properties": {}}, "caveats": ["The barriers rest on the dipoles of the film's faces, which the potential and the assumed amount of hydrogen set, and the standard errors leave that out. The potential feels no long-range field, and nothing keeps a film unpolarised. So a stack's barriers are for the film's middle, between faces whose own can differ by 2 eV. An insulator that is grown on a sheet may meet it quite differently, and its screening of the sheet's gap isn't included.", "A stack has a gap if r²SCAN gives it over 0.3 eV at its one k-point. The others are averaged in, and the mean is unsound if they are the majority.", "By our own rule, a cell is partly crystallised if its cations' strongest Bragg peak is over half a perfect crystal's. Glassy ones have 0.15 to 0.4 of it, and some lie between.", "The hybrid's gaps of these glasses can miss those of real films by about 2 eV either way. Silica's is 9.9 eV against a measured 8.9 (Afanas'ev and Stesmans, 2000).", "The quick quench leaves defects in some films, such as molecules of water, or silicon with under four anions."], "against_photoemission": "This very pair wasn't compared. In the check's Al₂O₃ on monolayer MoS₂, the insulator's conduction edge over the channel's valence edge is 0.31 eV above one group's measured value, and the barrier for holes is 0.61 eV below one group's measured value. In the check's Al₂O₃ on multilayer MoS₂, the barrier for holes is within 0.1 eV of the median of 2 series of measurements (whose values span 0.0 eV). In the check's Al₀.₅₇Hf₀.₄₃O₁.₇₂ on multilayer MoS₂, the barrier for holes is 0.18 eV below one group's measured value. In the check's Al₀.₇₁Hf₀.₂₉O₁.₆₅ on multilayer MoS₂, the barrier for holes is 0.25 eV below one group's measured value. This design may miss by another amount.", "this_stack": {"electron_barrier_ev": 2.209, "hole_barrier_ev": 4.771, "r2scan_gap_at_one_k_point_ev": 2.113}, "mean_of_all_stacks": {"electron_barrier_ev": 3.181, "hole_barrier_ev": 3.795, "percent_with_a_gap": 75.0}, "partly_crystallised": false, "strongest_bragg_peak_of_the_cations": 0.191, "closest_pair_across_without_hydrogen": {"atoms": "S–O", "angstrom": 2.93}, "hydrogens_on_no_anion": 0, "oxygens_with_two_or_more_hydrogens": 1, "quench_ps": 14.7, "structure_from_learned_potential": {"lattice_angstrom": [[11.0, 0.0, 0.0], [-5.5, 9.526, 0.0], [0.0, 0.0, 26.31]], "sites_fractional": [["Mo", 0.1679, 0.6758, 0.0535], ["S", 0.8348, 0.3426, 0.9953], ["S", 0.8367, 0.345, 0.1132], ["Mo", 0.3349, 0.0102, 0.0544], ["S", 0.0018, 0.6754, 0.9938], ["S", 0.0024, 0.6777, 0.112], ["Mo", 0.1679, 0.1771, 0.0532], ["S", 0.8345, 0.843, 0.9937], ["S", 0.8364, 0.844, 0.1116], ["Mo", 0.335, 0.5102, 0.0542], ["S", 0.0019, 0.1778, 0.9942], ["S", 0.0016, 0.1761, 0.1126], ["Mo", 0.5016, 0.8432, 0.0538], ["S", 0.1683, 0.5093, 0.9948], ["S", 0.1682, 0.51, 0.1131], ["Mo", 0.5028, 0.3453, 0.0552], ["S", 0.1702, 0.011, 0.9941], ["S", 0.1659, 0.0102, 0.1117], ["Mo", 0.6687, 0.6768, 0.0535], ["S", 0.3372, 0.3448, 0.995], ["S", 0.3332, 0.3429, 0.1133], ["Mo", 0.8355, 0.0103, 0.053], ["S", 0.5012, 0.6768, 0.9947], ["S", 0.5023, 0.6778, 0.1128], ["Mo", 0.669, 0.1772, 0.055], ["S", 0.3352, 0.8439, 0.9951], ["S", 0.3346, 0.8426, 0.1129], ["Mo", 0.8361, 0.5105, 0.0535], ["S", 0.5032, 0.1799, 0.9971], ["S", 0.5011, 0.177, 0.1142], ["Mo", 0.0017, 0.8427, 0.0524], ["S", 0.6684, 0.5096, 0.9949], ["S", 0.6716, 0.5128, 0.113], ["Mo", 0.002, 0.3432, 0.054], ["S", 0.6674, 0.0113, 0.9948], ["S", 0.669, 0.009, 0.113], ["O", 0.7823, 0.143, 0.6826], ["Al", 0.8548, 0.0491, 0.8134], ["P", 0.1922, 0.3778, 0.2726], ["O", 0.484, 0.4308, 0.7869], ["P", 0.9823, 0.7456, 0.4281], ["Al", 0.3779, 0.5804, 0.5401], ["Al", 0.5537, 0.1615, 0.5977], ["P", 0.9239, 0.422, 0.7361], ["Al", 0.9876, 0.9189, 0.3376], ["P", 0.3792, 0.8903, 0.7302], ["O", 0.7277, 0.2687, 0.618], ["O", 0.5063, 0.582, 0.5804], ["O", 0.8188, 0.9797, 0.473], ["O", 0.2964, 0.7573, 0.4304], ["O", 0.582, 0.1806, 0.8177], ["O", 0.9264, 0.5359, 0.2385], ["O", 0.399, 0.2944, 0.7091], ["O", 0.3522, 0.2916, 0.5385], ["P", 0.3647, 0.5016, 0.4231], ["O", 0.4083, 0.5744, 0.4751], ["O", 0.6809, 0.7381, 0.5181], ["O", 0.7603, 0.6917, 0.6022], ["O", 0.9918, 0.1969, 0.8372], ["O", 0.704, 0.9379, 0.3023], ["Al", 0.0734, 0.7551, 0.7216], ["O", 0.6425, 0.7984, 0.4039], ["O", 0.0796, 0.8477, 0.7787], ["O", 0.8212, 0.7924, 0.3106], ["O", 0.1928, 0.6659, 0.3443], ["O", 0.5601, 0.2083, 0.5368], ["O", 0.9869, 0.8067, 0.2136], ["O", 0.981, 0.0491, 0.3684], ["O", 0.5597, 0.7303, 0.7934], ["O", 0.4987, 0.3057, 0.8757], ["Al", 0.5561, 0.4272, 0.3551], ["Al", 0.7344, 0.7986, 0.455], ["Al", 0.6314, 0.9141, 0.3638], ["O", 0.6474, 0.4979, 0.5339], ["O", 0.7674, 0.3372, 0.7494], ["O", 0.2262, 0.3696, 0.428], ["O", 0.4678, 0.2802, 0.4512], ["O", 0.4329, 0.5354, 0.7117], ["P", 0.4551, 0.8979, 0.5454], ["O", 0.4392, 0.7994, 0.7122], ["Al", 0.0768, 0.5871, 0.2902], ["P", 0.8536, 0.4795, 0.3822], ["O", 0.472, 0.2445, 0.36], ["O", 0.1601, 0.5252, 0.825], ["O", 0.9244, 0.4126, 0.6748], ["O", 0.9135, 0.9911, 0.7581], ["O", 0.9914, 0.58, 0.742], ["O", 0.1739, 0.2813, 0.2309], ["O", 0.5106, 0.5071, 0.201], ["Al", 0.8176, 0.8013, 0.6562], ["O", 0.5549, 0.4724, 0.2928], ["P", 0.3806, 0.4023, 0.7439], ["O", 0.5863, 0.7034, 0.2664], ["O", 0.756, 0.8891, 0.8515], ["P", 0.4658, 0.164, 0.8531], ["O", 0.0226, 0.8046, 0.3753], ["P", 0.3214, 0.7239, 0.3762], ["O", 0.7071, 0.0868, 0.3899], ["O", 0.0997, 0.8202, 0.4662], ["O", 0.5088, 0.9803, 0.5942], ["Al", 0.4676, 0.4405, 0.8532], ["O", 0.8891, 0.9853, 0.6477], ["O", 0.2313, 0.3392, 0.761], ["O", 0.78, 0.7141, 0.7991], ["Al", 0.5277, 0.7128, 0.7284], ["O", 0.2448, 0.8428, 0.698], ["O", 0.8493, 0.7352, 0.4475], ["O", 0.3493, 0.9241, 0.5185], ["O", 0.8105, 0.8894, 0.2254], ["O", 0.3544, 0.5116, 0.2735], ["Al", 0.9202, 0.838, 0.7628], ["O", 0.3528, 0.6008, 0.3831], ["Al", 0.516, 0.3233, 0.5141], ["O", 0.4587, 0.0621, 0.897], ["P", 0.2426, 0.294, 0.5717], ["O", 0.7981, 0.0611, 0.5591], ["P", 0.319, 0.1956, 0.6621], ["O", 0.6916, 0.8109, 0.6978], ["P", 0.7355, 0.8332, 0.2765], ["O", 0.2299, 0.4238, 0.5611], ["O", 0.1017, 0.1582, 0.5658], ["O", 0.3363, 0.8644, 0.7863], ["O", 0.1111, 0.9588, 0.2897], ["O", 0.7902, 0.3348, 0.4112], ["O", 0.3722, 0.0363, 0.4186], ["O", 0.9317, 0.484, 0.3356], ["O", 0.4851, 0.4901, 0.4002], ["O", 0.5849, 0.9465, 0.5054], ["O", 0.1518, 0.7589, 0.2627], ["O", 0.1626, 0.8137, 0.8796], ["O", 0.3194, 0.0853, 0.8299], ["O", 0.2891, 0.3032, 0.6291], ["Al", 0.9453, 0.1062, 0.5986], ["O", 0.0029, 0.3549, 0.756], ["Al", 0.1182, 0.3556, 0.8098], ["O", 0.2554, 0.9824, 0.2154], ["P", 0.8213, 0.2098, 0.4177], ["Al", 0.1135, 0.2192, 0.3834], ["P", 0.6736, 0.7387, 0.8294], ["O", 0.7325, 0.5034, 0.374], ["O", 0.1742, 0.321, 0.327], ["O", 0.4498, 0.8473, 0.3529], ["Al", 0.2807, 0.8927, 0.4571], ["O", 0.2366, 0.1554, 0.4013], ["P", 0.3829, 0.1787, 0.408], ["O", 0.9709, 0.2599, 0.4081], ["Al", 0.2186, 0.8969, 0.8228], ["Al", 0.6476, 0.1535, 0.7606], ["O", 0.7858, 0.1831, 0.4782], ["P", 0.5002, 0.5378, 0.2543], ["P", 0.7502, 0.041, 0.505], ["O", 0.5988, 0.6186, 0.8683], ["O", 0.7281, 0.0508, 0.7701], ["O", 0.9272, 0.7738, 0.6991], ["O", 0.9521, 0.5867, 0.4243], ["P", 0.6518, 0.6264, 0.5584], ["O", 0.2895, 0.3854, 0.8636], ["P", 0.8464, 0.2689, 0.6464], ["O", 0.9627, 0.2679, 0.6159], ["O", 0.1123, 0.4595, 0.2667], ["O", 0.492, 0.0465, 0.7229], ["O", 0.434, 0.1839, 0.6345], ["Al", 0.7999, 0.0033, 0.7111], ["O", 0.1883, 0.0687, 0.6749], ["O", 0.3932, 0.7423, 0.554], ["P", 0.1198, 0.8722, 0.2455], ["H", 0.8853, 0.8599, 0.2186], ["H", 0.9318, 0.6198, 0.2225], ["H", 0.9215, 0.4733, 0.2118], ["H", 0.2675, 0.0755, 0.2191], ["H", 0.2415, 0.3205, 0.8908], ["H", 0.2252, 0.8522, 0.9079], ["H", 0.2116, 0.5718, 0.8549], ["H", 0.5484, 0.083, 0.9108]]}, "structure_after_r2scan": {"lattice_angstrom": [[11.0, 0.0, 0.0], [-5.5, 9.526, 0.0], [0.0, 0.0, 26.31]], "sites_fractional": [["Mo", 0.1706, 0.6963, 0.0505], ["S", 0.8367, 0.3624, 0.9917], ["S", 0.839, 0.365, 0.1105], ["Mo", 0.3372, 0.0307, 0.0515], ["S", 0.0037, 0.6957, 0.9909], ["S", 0.0044, 0.697, 0.1092], ["Mo", 0.1707, 0.1975, 0.0501], ["S", 0.8375, 0.8634, 0.9905], ["S", 0.8389, 0.8645, 0.1089], ["Mo", 0.3379, 0.531, 0.051], ["S", 0.0048, 0.198, 0.9907], ["S", 0.0041, 0.1963, 0.1098], ["Mo", 0.5043, 0.8637, 0.0507], ["S", 0.1713, 0.53, 0.9912], ["S", 0.1709, 0.5303, 0.1103], ["Mo", 0.5048, 0.3654, 0.0521], ["S", 0.1725, 0.031, 0.9909], ["S", 0.1685, 0.0307, 0.1094], ["Mo", 0.6713, 0.6974, 0.0504], ["S", 0.3396, 0.3653, 0.9917], ["S", 0.3356, 0.3632, 0.1105], ["Mo", 0.8381, 0.0308, 0.0499], ["S", 0.504, 0.6972, 0.9913], ["S", 0.5052, 0.698, 0.1101], ["Mo", 0.671, 0.1973, 0.052], ["S", 0.337, 0.864, 0.9921], ["S", 0.3372, 0.8626, 0.1102], ["Mo", 0.8376, 0.5303, 0.0504], ["S", 0.5049, 0.1999, 0.994], ["S", 0.5036, 0.1974, 0.1116], ["Mo", 0.0044, 0.8635, 0.0498], ["S", 0.6701, 0.5296, 0.9915], ["S", 0.6736, 0.5327, 0.1103], ["Mo", 0.0046, 0.3635, 0.0507], ["S", 0.6701, 0.0318, 0.9913], ["S", 0.6719, 0.0293, 0.1102], ["O", 0.7842, 0.1356, 0.6836], ["Al", 0.8528, 0.0415, 0.8149], ["P", 0.1905, 0.374, 0.2743], ["O", 0.4796, 0.421, 0.7881], ["P", 0.9837, 0.7433, 0.4279], ["Al", 0.3809, 0.5772, 0.54], ["Al", 0.5579, 0.1582, 0.5987], ["P", 0.9233, 0.414, 0.7376], ["Al", 0.9893, 0.9177, 0.339], ["P", 0.377, 0.8815, 0.7309], ["O", 0.7325, 0.2625, 0.6187], ["O", 0.5091, 0.5794, 0.5804], ["O", 0.8205, 0.9776, 0.4736], ["O", 0.2959, 0.7523, 0.4312], ["O", 0.5786, 0.1778, 0.8168], ["O", 0.9313, 0.5374, 0.2376], ["O", 0.3949, 0.2855, 0.71], ["O", 0.3538, 0.2865, 0.5376], ["P", 0.3635, 0.4961, 0.4235], ["O", 0.4125, 0.5699, 0.4753], ["O", 0.6871, 0.7364, 0.519], ["O", 0.7618, 0.6856, 0.6031], ["O", 0.99, 0.1895, 0.8382], ["O", 0.7079, 0.9383, 0.3046], ["Al", 0.0715, 0.7467, 0.7231], ["O", 0.6391, 0.7951, 0.4057], ["O", 0.0785, 0.8397, 0.78], ["O", 0.8219, 0.7903, 0.3135], ["O", 0.1907, 0.6591, 0.3453], ["O", 0.564, 0.2051, 0.5379], ["O", 0.9804, 0.8006, 0.216], ["O", 0.9834, 0.0441, 0.3729], ["O", 0.5565, 0.7216, 0.7938], ["O", 0.4949, 0.2971, 0.8766], ["Al", 0.554, 0.4212, 0.3541], ["Al", 0.7356, 0.7969, 0.4554], ["Al", 0.6293, 0.9106, 0.3651], ["O", 0.6492, 0.4943, 0.5341], ["O", 0.7658, 0.3283, 0.7493], ["O", 0.2231, 0.3667, 0.4298], ["O", 0.4753, 0.2755, 0.4515], ["O", 0.4331, 0.5277, 0.7123], ["P", 0.4568, 0.8948, 0.5456], ["O", 0.4352, 0.7892, 0.7127], ["Al", 0.0746, 0.5833, 0.2903], ["P", 0.851, 0.4759, 0.3822], ["O", 0.4757, 0.2391, 0.3602], ["O", 0.1602, 0.5187, 0.8254], ["O", 0.9269, 0.4056, 0.6763], ["O", 0.9123, 0.9831, 0.7595], ["O", 0.988, 0.5716, 0.7437], ["O", 0.1743, 0.2766, 0.2333], ["O", 0.5126, 0.5207, 0.2017], ["Al", 0.8181, 0.7949, 0.6573], ["O", 0.5486, 0.4629, 0.2918], ["P", 0.3781, 0.3946, 0.7448], ["O", 0.5825, 0.6993, 0.2743], ["O", 0.753, 0.8797, 0.8518], ["P", 0.4643, 0.1563, 0.854], ["O", 0.0275, 0.803, 0.3754], ["P", 0.3199, 0.7184, 0.3768], ["O", 0.7027, 0.0824, 0.3921], ["O", 0.0997, 0.8154, 0.4669], ["O", 0.5097, 0.976, 0.5948], ["Al", 0.4638, 0.4311, 0.8544], ["O", 0.8904, 0.9784, 0.6484], ["O", 0.2283, 0.3326, 0.761], ["O", 0.7764, 0.7051, 0.7991], ["Al", 0.5264, 0.7055, 0.7288], ["O", 0.2424, 0.8352, 0.6987], ["O", 0.8513, 0.7354, 0.4467], ["O", 0.3509, 0.9208, 0.5187], ["O", 0.8014, 0.8758, 0.2272], ["O", 0.3511, 0.5092, 0.2756], ["Al", 0.9194, 0.8302, 0.7645], ["O", 0.3525, 0.5963, 0.3839], ["Al", 0.5195, 0.3189, 0.5145], ["O", 0.4632, 0.0551, 0.8965], ["P", 0.2457, 0.2902, 0.5713], ["O", 0.8017, 0.0589, 0.5598], ["P", 0.3215, 0.1916, 0.6615], ["O", 0.6907, 0.8044, 0.6983], ["P", 0.734, 0.8288, 0.2794], ["O", 0.2332, 0.4202, 0.5608], ["O", 0.1045, 0.1545, 0.5662], ["O", 0.3347, 0.8564, 0.7869], ["O", 0.1088, 0.9604, 0.2897], ["O", 0.7877, 0.3316, 0.4116], ["O", 0.3709, 0.031, 0.4187], ["O", 0.9291, 0.4796, 0.3358], ["O", 0.4792, 0.4791, 0.3995], ["O", 0.5877, 0.9451, 0.5061], ["O", 0.1474, 0.7579, 0.2664], ["O", 0.1582, 0.7996, 0.8795], ["O", 0.3172, 0.0755, 0.8315], ["O", 0.2953, 0.3017, 0.6285], ["Al", 0.9484, 0.1002, 0.5996], ["O", 0.0018, 0.3472, 0.7578], ["Al", 0.1203, 0.3485, 0.8125], ["O", 0.2489, 0.9736, 0.215], ["P", 0.8195, 0.2069, 0.4184], ["Al", 0.1145, 0.2164, 0.3849], ["P", 0.6702, 0.7297, 0.8298], ["O", 0.7304, 0.5006, 0.3739], ["O", 0.1734, 0.3183, 0.3289], ["O", 0.4479, 0.8423, 0.3534], ["Al", 0.2808, 0.8882, 0.4575], ["O", 0.2427, 0.1581, 0.4025], ["P", 0.3868, 0.1759, 0.4084], ["O", 0.9682, 0.2572, 0.4075], ["Al", 0.2178, 0.8881, 0.8243], ["Al", 0.6453, 0.1453, 0.7616], ["O", 0.7886, 0.1819, 0.4793], ["P", 0.4975, 0.5378, 0.2557], ["P", 0.753, 0.0393, 0.5058], ["O", 0.5951, 0.6094, 0.8684], ["O", 0.7265, 0.0431, 0.771], ["O", 0.9262, 0.7666, 0.7006], ["O", 0.9499, 0.5832, 0.4244], ["P", 0.6548, 0.623, 0.5589], ["O", 0.2837, 0.374, 0.8624], ["P", 0.8498, 0.2621, 0.6478], ["O", 0.9673, 0.2618, 0.6179], ["O", 0.1087, 0.4533, 0.2685], ["O", 0.4912, 0.0371, 0.7231], ["O", 0.441, 0.1841, 0.6357], ["Al", 0.7999, 0.9963, 0.7126], ["O", 0.1895, 0.0627, 0.6714], ["O", 0.396, 0.7391, 0.5535], ["P", 0.1152, 0.8693, 0.2467], ["H", 0.8777, 0.8467, 0.2201], ["H", 0.9335, 0.6184, 0.2203], ["H", 0.8968, 0.4585, 0.2148], ["H", 0.2593, 0.0664, 0.2141], ["H", 0.2413, 0.3301, 0.8943], ["H", 0.2155, 0.8292, 0.9095], ["H", 0.2059, 0.5666, 0.856], ["H", 0.5519, 0.0815, 0.9129]]}, "definitions": "The barrier for holes is the channel's valence edge less the insulator's, and that for electrons is the insulator's conduction edge less the channel's. By our own rule, the glass's valence edge passes over one filled level for every 20 anions, which in oxides usually puts it 0.2 to 0.7 eV under the highest, and with nitrogen can put it further. Its conduction edge passes over up to as many empty levels that are spread over fewer than ten atoms.", "run_times": ["r²SCAN and HSE06 on the channel in our DFT code, 2 runs (3 to 12 atoms): 8 to 30 s each on 16 vCPUs (AMD EPYC, Intel Xeon).", "melt, quench and vibrations of the glass with PET-MAD, 6 runs (114 atoms): 1,860 to 2,666 s each on 4 vCPUs (AMD EPYC, Intel Xeon).", "r²SCAN relaxation of the glass in our DFT code, 6 runs (114 atoms): 264 to 468 s each on 16 vCPUs (AMD EPYC, Intel Xeon).", "levels of the glass in our DFT code, once with HSE06 and twice with dielectric-dependent PBE0, 6 runs (114 atoms): 201 to 422 s each on 16 vCPUs (AMD EPYC).", "melt and quench of the film with PET-MAD, 16 runs (138 atoms): 1,365 to 2,712 s each on 4 vCPUs (AMD EPYC, Intel Xeon).", "relaxation of the sheet on the film with PET-MAD and D3, 16 runs (174 atoms): 286 to 828 s each on 4 vCPUs (AMD EPYC, Intel Xeon).", "r²SCAN+rVV10 relaxation of the stack in our DFT code, 16 runs (174 atoms): 56 to 280 s each on 16 vCPUs (AMD EPYC, Intel Xeon)."]}